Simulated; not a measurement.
{"conductor": "Ru (hcp)", "space_group": "P6_3/mmc (194)", "shape": "a free-standing (10-10) film with both faces ending in Ru that, as cut, lies 0.78 Å above the next layer", "atoms_in_the_bare_cut's_repeat": "Ru10", "cover_on_the_upper_face": "F", "nominal_thickness_nm_at_r²SCAN's_lattice": 1.17, "series": ["The (10-10) films of Ru (hcp) with both faces ending in Ru that, as cut, lies 0.78 Å above the next layer, with F on the upper face", "Covers on the 1.17 nm (10-10) film of Ru (hcp) with both faces ending in Ru that, as cut, lies 0.78 Å above the next layer"], "about": "The ballistic conductance counts the channels that are open along the current, with the atoms at rest. It's the most that this perfect periodic structure could pass, with ideal contacts, and isn't a resistivity: a real line conducts far less once it's longer than a mean free path, and roughness can scatter its surface's states most.", "method": "Plane-wave PAW DFT in VASP, in r²SCAN, PBEsol and RPBE, at 450 eV, with the datasets F and Ru_pv, about 13 Å of vacuum and no dipole correction. The structure is r²SCAN's, and in PBEsol and RPBE it's scaled evenly to that method's own bulk volume, without being relaxed again. The self-consistent run, which gives the work function, has a Gaussian smearing of 0.06 eV, and k-points that span 60 Å or more. In its fixed potential we took the bands and their slopes at 187 k-points in r²SCAN. Our own script then continued each level linearly across its cell of that mesh, found the chemical potential at 300 K, and averaged the number of open channels over the electrons' energies. The bulk's values are calculated likewise, along the same direction. The nominal thickness is that of a layer that holds the conductor's atoms at the bulk's mean volume for an atom. The adsorption energy is over the bare film and half of a molecule of F2, at 0 K and with no zero-point energy, so a negative one binds. 1 fΩ m² is 10⁻¹⁵ Ω m², and one quantum is 77.5 µS.", "structure_found_by": "It's a flat cut through the crystal. It keeps r²SCAN's bulk lattice along its plane, in the shortest repeat. PBEsol relaxed all its atoms, both as cut and from a shaken start with no symmetry. The shaken one ended no lower, to within 5 meV, so r²SCAN then relaxed the other. Longer repeats and other packings weren't searched, so it needn't be the lowest form, and a real film might reconstruct or break up. One F atom in each repeat was then set on the upper face at 6 places in turn, and the whole film was shaken and relaxed in PBEsol. Those ended up to 0.17 eV apart, and r²SCAN relaxed the lowest, in any symmetry that it nearly had and that cost it no energy. It did the same for the next that was over 0.02 eV higher, and this is the lower of the two. Other coverages, other orders and starts beneath the face weren't tried. The cover has one atom in each repeat of the bare film, or 8.7 per nm². It's perfectly ordered, so it changes the bands but scatters nothing. Its atoms lie 2.7 Å apart, in rows that are 4.3 Å apart and run at 0° to [1-210] and 90° to [0001]. r²SCAN's relaxation has 0.1 eV of smearing, and k-points that span 40 Å or more. With those it also tried a start with parallel moments and one with mixed signs. The cell is 0.033 eV lower with moments, so it was relaxed again with them, and the other methods start from those. Each method's final run also started from larger moments, whose state is taken, with no further relaxation, if it's over 3 meV lower. Another magnetic order may be lower still. The bare film, with which it's compared, is magnetic.", "tests": "Our sums gave free electrons' exact conductance within 1% in one, two and three dimensions, but they can miscount at a node or a small gap, usually upwards, unless the mesh there is very fine. Several metals' bulk conductances are within about 1% of those that a second code, our DFT code, gave by another method, and CoSi's and CuAl2's within 3%. A finer mesh moved most tested bulks' by at most about 1%. In seven films, of Cu, Ru, Mo, NiAl, MoP, CoSi and NbAs, a cutoff of 600 eV, 5 Å more vacuum, denser k-points or a finer mesh for the bands moved r²SCAN's conductance by at most 1.1%, its excess energy by 0.4% and its work function by 0.03 eV (0.7%). ", "lab_check": "The conductance hasn't been checked against measurements. The work functions missed our check, on 24 clean faces of ten elements, in films of 1.5 nm or more, against Derry, Kern and Worth's recommended values (as arXiv:1902.07811 quotes them). On average r²SCAN's were 0.28 eV (5.9%) off, PBEsol's 0.20 eV (4.2%) and RPBE's 0.41 eV (8.7%), mostly too low, where our mark was 5%. Their changes between faces were 38 to 43% off, against a mark of 35%, though about 89% had the right sign.", "doubts": ["Some of these results are doubtful; see the notes after them."], "results": {"r²SCAN": {"ballistic_conductance_along": {"[1-210]": {"in_quanta_of_2e2_over_h_per_nm_of_width": 18.7, "per_area_of_the_cross_section_per_fOhm_m2": 1.24, "the_bulk's_per_fOhm_m2": 1.46, "over_the_bulk's": 0.848, "over_the_bare_film's": 0.899, "quanta_with_the_chemical_potential_shifted_by_eV": {"-0.2": 19.2, "-0.1": 18.6, "+0.1": 19.7, "+0.2": 20.0}, "percent_in_the_up_spin": 46, "conductivity_over_the_bulk's_if_all_states_had_one_lifetime": 0.641}, "[0001]": {"in_quanta_of_2e2_over_h_per_nm_of_width": 13.0, "per_area_of_the_cross_section_per_fOhm_m2": 0.857, "the_bulk's_per_fOhm_m2": 1.68, "over_the_bulk's": 0.51, "over_the_bare_film's": 0.799, "quanta_with_the_chemical_potential_shifted_by_eV": {"-0.2": 13.9, "-0.1": 13.5, "+0.1": 12.9, "+0.2": 14.4}, "percent_in_the_up_spin": 50, "conductivity_over_the_bulk's_if_all_states_had_one_lifetime": 0.281}}, "density_of_states_at_the_chemical_potential_per_eV_and_atom_of_the_conductor": 0.931, "the_bulk's_density_of_states": 0.771, "mean_of_the_two_faces'_work_functions_eV": 5.65, "adsorption_energy_eV_per_atom": -3.27, "moments_in_the_atoms'_spheres_muB": {"least": -0.48, "most": 0.43, "sum": 0.26}}, "PBEsol": {"lengths_scaled_by": 0.9942, "ballistic_conductance_along": {"[1-210]": {"in_quanta_of_2e2_over_h_per_nm_of_width": 18.8, "per_area_of_the_cross_section_per_fOhm_m2": 1.25, "the_bulk's_per_fOhm_m2": 1.47, "over_the_bulk's": 0.851, "over_the_bare_film's": 0.894, "quanta_with_the_chemical_potential_shifted_by_eV": {"-0.2": 18.6, "-0.1": 18.2, "+0.1": 18.3, "+0.2": 19.0}, "percent_in_the_up_spin": 50, "conductivity_over_the_bulk's_if_all_states_had_one_lifetime": 0.584}, "[0001]": {"in_quanta_of_2e2_over_h_per_nm_of_width": 14.1, "per_area_of_the_cross_section_per_fOhm_m2": 0.936, "the_bulk's_per_fOhm_m2": 1.69, "over_the_bulk's": 0.553, "over_the_bare_film's": 0.819, "quanta_with_the_chemical_potential_shifted_by_eV": {"-0.2": 13.7, "-0.1": 13.6, "+0.1": 14.3, "+0.2": 15.9}, "percent_in_the_up_spin": 53, "conductivity_over_the_bulk's_if_all_states_had_one_lifetime": 0.296}}, "density_of_states_at_the_chemical_potential_per_eV_and_atom_of_the_conductor": 1.21, "the_bulk's_density_of_states": 0.777, "mean_of_the_two_faces'_work_functions_eV": 5.61, "adsorption_energy_eV_per_atom": -3.12, "moments_in_the_atoms'_spheres_muB": {"least": 0.0, "most": 0.16, "sum": 0.19}}, "RPBE": {"lengths_scaled_by": 1.0099, "ballistic_conductance_along": {"[1-210]": {"in_quanta_of_2e2_over_h_per_nm_of_width": 18.6, "per_area_of_the_cross_section_per_fOhm_m2": 1.21, "the_bulk's_per_fOhm_m2": 1.43, "over_the_bulk's": 0.847, "over_the_bare_film's": 0.908, "quanta_with_the_chemical_potential_shifted_by_eV": {"-0.2": 18.6, "-0.1": 18.0, "+0.1": 18.0, "+0.2": 19.2}, "percent_in_the_up_spin": 51, "conductivity_over_the_bulk's_if_all_states_had_one_lifetime": 0.574}, "[0001]": {"in_quanta_of_2e2_over_h_per_nm_of_width": 14.0, "per_area_of_the_cross_section_per_fOhm_m2": 0.918, "the_bulk's_per_fOhm_m2": 1.65, "over_the_bulk's": 0.556, "over_the_bare_film's": 0.84, "quanta_with_the_chemical_potential_shifted_by_eV": {"-0.2": 13.7, "-0.1": 13.7, "+0.1": 13.6, "+0.2": 16.2}, "percent_in_the_up_spin": 52, "conductivity_over_the_bulk's_if_all_states_had_one_lifetime": 0.297}}, "density_of_states_at_the_chemical_potential_per_eV_and_atom_of_the_conductor": 1.25, "the_bulk's_density_of_states": 0.845, "mean_of_the_two_faces'_work_functions_eV": 5.44, "adsorption_energy_eV_per_atom": -2.81, "moments_in_the_atoms'_spheres_muB": {"least": -0.02, "most": 0.26, "sum": 0.25}}}, "agreement_on_the_conductance_per_area": {"[1-210]": {"range_across_methods_as_percent_of_their_mean": 3, "it_is": "below the bulk's in every method"}, "[0001]": {"range_across_methods_as_percent_of_their_mean": 9, "it_is": "below the bulk's in every method"}}, "inside_the_film": {"about": "In r²SCAN. The shares of the conductance along [1-210] weigh each state by its projections on the atoms' spheres, which favour d orbitals.", "layers": 10, "spacings_of_the_top_layers_in_the_bulk_and_here_A": [[0.782, 0.881], [1.564, 1.47], [0.782, 0.782]], "the_cover": {"atoms_per_nm2": 8.7, "height_over_the_conductor's_highest_atom_A": 1.56, "bonds_within_1.25_times_its_shortest_A": {"Ru": [2.06, 2.06]}, "percent_of_the_conductance": 1.3}, "percent_of_the_conductance_by_layer_from_the_top": [["Ru", 12.9], ["Ru", 12.8], ["Ru", 8.0], ["Ru", 7.7], ["Ru", 9.2], ["Ru", 8.3], ["Ru", 7.9], ["Ru", 9.3], ["Ru", 11.5], ["Ru", 11.1]]}, "structure_in_r²SCAN": {"repeat_A": [[2.7086, 0.0, 0.0], [0.0, 4.2646, 0.0]], "currents'_directions": {"[1-210]": [1.0, 0.0, 0.0], "[0001]": [0.0, 1.0, 0.0]}, "atoms_A": [["Ru", 1.359, 5.495, 7.555], ["Ru", 0.004, 3.362, 8.239], ["Ru", 0.004, 5.495, 9.784], ["Ru", 1.359, 3.362, 10.568], ["Ru", 1.359, 5.495, 12.135], ["Ru", 0.004, 3.362, 12.913], ["Ru", 0.004, 5.495, 14.502], ["Ru", 1.359, 3.362, 15.284], ["Ru", 1.359, 5.495, 16.754], ["Ru", 0.004, 3.362, 17.636], ["F", 1.359, -0.902, 19.195]], "their_moments_muB": [-0.47, 0.05, -0.01, -0.02, 0.02, -0.01, -0.05, 0.05, 0.2, 0.42, 0.02]}, "notes_on_the_results": {"doubts": ["It has moments in r²SCAN, unlike the bulk in these runs. r²SCAN tends to overestimate a metal's moments, so they may be too large or spurious.", "The methods differ by over half on the largest moment, which is part of their spread."]}, "run_times": ["r²SCAN relaxation of a bulk crystal, in VASP, 2 runs (2 atoms): 24 to 67 s each on 16 vCPUs (AMD EPYC).", "r²SCAN bands of a bulk crystal, in VASP (2 atoms): 178 s on 16 vCPUs (AMD EPYC).", "PBEsol relaxation of a bulk crystal, in VASP, 2 runs (2 atoms): 9 to 29 s each on 16 vCPUs (AMD EPYC).", "PBEsol bands of a bulk crystal, in VASP (2 atoms): 74 s on 16 vCPUs (AMD EPYC).", "RPBE relaxation of a bulk crystal, in VASP, 2 runs (2 atoms): 18 to 44 s each on 16 vCPUs (AMD EPYC, Intel Xeon).", "RPBE bands of a bulk crystal, in VASP (2 atoms): 67 s on 16 vCPUs (AMD EPYC).", "PBEsol relaxation of a film, in VASP, 10 runs (10 to 11 atoms): 70 to 1,675 s each on 16 vCPUs (AMD EPYC, Intel Xeon).", "r²SCAN relaxation of a film, in VASP, 6 runs (10 to 11 atoms): 549 to 2,076 s each on 16 vCPUs (AMD EPYC, Intel Xeon).", "r²SCAN single point of a film, in VASP, 9 runs (10 to 11 atoms): 497 to 1,677 s each on 16 vCPUs (AMD EPYC, Intel Xeon).", "r²SCAN bands of a film, in VASP, 2 runs (10 to 11 atoms): 3,198 to 4,357 s each on 16 vCPUs (AMD EPYC).", "r²SCAN single point of a bulk crystal, in VASP (2 atoms): 294 s on 16 vCPUs (AMD EPYC).", "PBEsol bands of a film, in VASP, 2 runs (10 to 11 atoms): 1,174 to 2,291 s each on 16 vCPUs (AMD EPYC, Intel Xeon).", "PBEsol single point of a film, in VASP, 3 runs (10 to 11 atoms): 499 to 1,554 s each on 16 vCPUs (AMD EPYC).", "PBEsol single point of a bulk crystal, in VASP (2 atoms): 55 s on 16 vCPUs (AMD EPYC).", "RPBE bands of a film, in VASP, 2 runs (10 to 11 atoms): 1,392 to 1,908 s each on 16 vCPUs (AMD EPYC, Intel Xeon).", "RPBE single point of a film, in VASP, 3 runs (10 to 11 atoms): 476 to 951 s each on 16 vCPUs (AMD EPYC).", "RPBE single point of a bulk crystal, in VASP (2 atoms): 94 s on 16 vCPUs (AMD EPYC).", "PBEsol relaxation of a film, in VASP, which ended unfinished, 3 runs (11 atoms): 2,245 to 2,627 s each on 16 vCPUs (AMD EPYC).", "r²SCAN relaxation of a molecule, in VASP, 2 runs (2 atoms): 22 to 31 s each on 16 vCPUs (AMD EPYC).", "r²SCAN single point of a molecule, in VASP (2 atoms): 42 s on 16 vCPUs (AMD EPYC).", "PBEsol relaxation of a molecule, in VASP, 2 runs (2 atoms): 6 to 47 s each on 16 vCPUs (AMD EPYC).", "PBEsol single point of a molecule, in VASP (2 atoms): 12 s on 16 vCPUs (AMD EPYC).", "RPBE relaxation of a molecule, in VASP, 2 runs (2 atoms): 8 to 17 s each on 16 vCPUs (AMD EPYC).", "RPBE single point of a molecule, in VASP (2 atoms): 12 s on 16 vCPUs (AMD EPYC)."]}